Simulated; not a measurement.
{"formula": "Cu3Au4Ga", "space_group": "Cmmm", "property": "relaxed structure and formation energy", "method": {"name": "r²SCAN", "program": "dft", "known_error": "On alloys and other crystals with few anions or none in our tests, it missed measured formation enthalpies by 0.05 eV per atom and volumes by 1.5% on average. Its competing phases and elements may have used any of our builds. Put on one zero, their energies agreed within 0.13 meV per atom in nine of ten, but about one magnetic run in fifty ended in another state."}, "notes": ["A learned potential took the relaxation's first steps, and DFT finished it. No distortion of lower symmetry was looked for, except any that an order of spins or orbitals brings, so the crystal may be unstable against one.", "The values with spin–orbit coupling rest on a further run, with no atom moved. All the others leave it out.", "The hull is built from a list of measured and predicted phases of these elements, in the same method. Most of those were relaxed by a learned potential and then loosely by DFT, which in a few left the potential's cell as it was.", "In our tests the cohesive energies of 22 transition metals missed by 0.4 eV per atom on average, and a compound carries its elements' errors in proportion.", "The states at the Fermi level are averaged over about 0.1 eV.", "A label such as Cu1 counts that element's sites, in the structure's order.", "The formation energy is relative to fcc Cu, fcc Au and α-Ga."], "values": {"formation_energy_eV_per_atom": -0.026, "energy_above_hull_meV_per_atom": 70, "cohesive_energy_eV_per_atom": 3.55, "band_gap_eV": 0.0, "states_at_fermi_level_per_eV_per_atom": 0.29, "unenhanced_sommerfeld_coefficient_mJ_per_K2_per_mol_of_atoms": 0.69, "density_g_per_cm3": 13.71, "volume_Å3_per_atom": 15.87, "magnetic_order": "none", "formation_energy_with_spin_orbit_eV_per_atom": -0.03, "band_gap_with_spin_orbit_eV": 0.0, "states_at_fermi_level_with_spin_orbit_per_eV_per_atom": 0.3, "dimensions_of_bonding": 3, "is_polar": false, "nearest_neighbours_Å": {"Cu–Cu": 2.46, "Cu–Ga": 2.48, "Cu–Au": 2.61}, "neighbours": {"Cu1": "4 Ga at 2.48 Å, 4 Au at 2.61 Å and 2 Cu at 2.81 Å", "Cu2": "4 Cu (2 at 2.46 and 2 at 2.81 Å) and 7 Au (1 at 2.64, 4 at 2.67 and 2 at 2.75 Å)", "Au1": "6 Cu (4 at 2.67 and 2 at 2.75 Å) and 6 Au (2 at 2.81 and 4 at 2.97 Å)", "Au2": "3 Cu (2 at 2.61 and 1 at 2.64 Å), 6 Au (2 at 2.81 and 4 at 2.97 Å) and 2 Ga at 3.01 Å", "Ga": "4 Cu at 2.48 Å, 2 Ga at 2.81 Å and 4 Au at 3.01 Å"}, "lowest_mixture_of_other_formulas": [{"formula": "CuAu", "space_group": "P4/mmm", "share_of_atoms": 0.75, "formation_energy_eV_per_atom": -0.055, "structure_is_from": "the Materials Project"}, {"formula": "AuGa", "space_group": "Pnma", "share_of_atoms": 0.25, "formation_energy_eV_per_atom": -0.219, "structure_is_from": "the Materials Project"}], "energy_above_that_mixture_meV_per_atom": 70}, "structure": {"cell": {"a": 4.089, "b": 22.091, "c": 2.811}, "sites": [["Cu", "2a", 0, 0, 0], ["Cu", "4j", 0, 0.2192, 0.5], ["Au", "4i", 0, 0.3259, 0], ["Au", "4j", 0, 0.0998, 0.5], ["Ga", "2c", 0.5, 0, 0.5]], "relaxed_in": "r²SCAN", "before_relaxation": {"source": "a calculated one from the Alexandria database", "space_group": "Cmmm", "cell": {"a": 4.144, "b": 22.288, "c": 2.856}, "sites": [["Cu", "2a", 0, 0, 0], ["Cu", "4j", 0, 0.2192, 0.5], ["Au", "4i", 0, 0.3267, 0], ["Au", "4j", 0, 0.0998, 0.5], ["Ga", "2c", 0.5, 0, 0.5]]}}, "notes_on_the_results": {"notes": ["Another structure of this formula, one from Alexandria in space group Pmma, lies 49 meV per atom below the crystal. That structure has a formation energy of −0.075 eV per atom and 14.9 Å³ per atom, and is listed with 16 atoms in its primitive cell. On its own mesh of k-points, that structure's gap is zero in r²SCAN.", "No lower state came from starting with parallel spins."]}, "run_times": {"relaxation_and_ground_state": ["The learned potential PET-MAD, first guess at the structure, which DFT may not use (8 atoms): 16 s on 4 vCPUs (AMD EPYC).", "r²SCAN single point, 5 runs (8 atoms): from 7 s (84 k-points, spin-polarised) to 22 s (720 k-points) on 4 vCPUs (AMD EPYC), summing to 63 s.", "r²SCAN relaxation, 2 runs (8 atoms): 15 s (280 k-points, 6 steps) and 16 s (720 k-points, 5 steps) on 16 vCPUs (Intel Xeon).", "r²SCAN single point with band energies (8 atoms, 336 k-points, bands at 280 k-points): 17 s on 16 vCPUs (Intel Xeon).", "r²SCAN single point with density of states (8 atoms, 140 k-points, 1,120-point k-mesh for the density of states): 14 s on 4 vCPUs (AMD EPYC).", "r²SCAN+SOC single point with density of states (8 atoms, 140 k-points, 1,120-point k-mesh for the density of states): 23 s on 16 vCPUs (Intel Xeon).", "Together these used 25 vCPU-minutes."]}}